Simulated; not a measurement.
{"molecule": "GeMe3Et", "what": "How ethyltrimethylgermane ionises, takes up an electron and breaks into ions, in the gas", "formula": "C5H14Ge", "ligands": {"Me": "methyl", "Et": "ethyl"}, "about": "Each species is calculated as one molecule in vacuum, in its lowest form found. Molecules are chosen to fill series, and some have never been made.", "series": ["The ions of MMe3Et, in the gas", "The ions of GeEtX3, in the gas", "The ions of GeMe3X, in the gas", "The ions of GeMeₙEt, in the gas", "The ions of GeMe₄₋ₙEtₙ, in the gas", "Ions by the loss of Me from MMe3Et, in the gas", "Ions by the loss of X from GeEtX3, in the gas", "Ions by the loss of Me from GeMe3X, in the gas", "Ions by the loss of Me from GeMeₙEt, in the gas", "Ions by the loss of Et from MMe3Et, in the gas", "Ions by the loss of Et from GeEtX3, in the gas", "Ions by the loss of X from GeMe3X, in the gas", "Ions by the loss of Et from GeMeₙEt, in the gas"], "method": {"program": "PySCF 2.15.1, with density fitting. Our own code converges most of its orbitals, by direct minimisation, moves the atoms, and does some of its sums in a faster order.", "structures": "Relaxed in ωB97X-D3(BJ) and def2-TZVP (def2-SVP on C and H past 12 atoms), with core potentials beyond Kr, and with diffuse s and p functions for an anion. Differences of its forces gave the harmonic vibrations. Hirshfeld's charges and spins rest on spherical, spin-restricted Hartree–Fock atoms in their ground configurations, with fractional fillings.", "search": "A neutral's shapes, conformers and spins were searched with the learned potential OrbMol-v2, and then with DFT. Each ion was relaxed in its likely spins, first in def2-SVP, from the neutral's structure, from forms that the potential proposed and, with up to 8 atoms, from stretched and bent ones. It's the lowest form that any start reached, even if its bonds changed. Other isomers weren't searched for, and may lie lower.", "energies": "Differences of single points on those structures, with all electrons and scalar relativity (X2C), in x2c-TZVPPall with diffuse s, p and d functions (on H, x2c-TZVPall with a diffuse s). Each electronic state is the lowest found in ωB97X-D3(BJ), and the other methods start from it. Open shells are unrestricted, and so is a singlet where that was found to lower it. The main method is ωB97M-V, whose VV10 term is added after convergence, and B2GP-PLYP is a double hybrid. Each species has the spin that is lowest in ωB97M-V, unless all three other functionals put another lower. PBE0, and r²SCAN more so, tend to spread a hole or an extra electron too widely, which makes such ions too stable. An anion counts only if it holds its electron, in ωB97M-V and at its own structure, since the energy of one that doesn't depends on the basis.", "CCSD(T)": "On BHandHLYP's determinant of the same state, in x2c-QZVPPall with diffuse s to f functions (on H, x2c-TZVPPall with diffuse s and p). The empty orbitals are cut to the natural ones with fillings over about 10⁻⁴, and MP2 adds the rest. The valence is correlated, with the outer core of groups 1 to 12 and the filled d shell of groups 13 and 14. It isn't extrapolated to a complete basis.", "shared_terms": "Every method's value includes the same spin–orbit shift, from two-component X2C with Boettger's screening, in a split-valence basis, with 30% exact and 70% non-collinear Slater exchange, whose spin part is scaled where a transition metal's spin would otherwise change. In tests that scaling itself lowered a state by up to 0.14 eV (2% of an ionisation energy), and which states had it isn't recorded. The shift can also miss much of a degenerate level's lowering, which matters most in small radicals of heavy metals. Adiabatic values and thresholds are for 0 K, with the same unscaled zero-point energies. Vertical ones have none. An affinity is positive where the anion lies below the neutral.", "neutrals_whose_search_was_refined_in_PBE0-D3(BJ)_in_dft": ["GeMe3Et", "GeMe2Et", "CH3", "GeMe3", "C2H5"]}, "checks_against_measurements": ["On 58 measured vertical ionisation energies of main-group molecules (all closed-shell, and mostly halides, hydrides and organics), ωB97M-V is off by a mean of 0.14 eV (1.3%), which passes the limit of 3% that was set beforehand, as do its trends. It had no case like this one, so this counts as unchecked.", "On 34 measured adiabatic ionisation energies of main-group molecules (mostly small hydrides, halides and alkyls, and none of Ga, In, Sn or Zn), ωB97M-V is off by a mean of 0.16 eV (1.6%), which passes the limit of 3% that was set beforehand, as do its trends. It had no case like this one, so this counts as unchecked.", "On 16 measured thresholds of dissociative ionisation (of halomethanes, three hydrides and three carbonyls), ωB97M-V is off by a mean of 0.25 eV (2.1%), which passes the limit of 3% that was set beforehand, as do its trends. It had no case like this one, so this counts as unchecked.", "Vertical affinities and the other thresholds have no check of their own."], "check_of_the_search": "120 of these molecules, of up to 25 atoms, were drawn at random and calculated again from other starts, with twice the search. Of 63 main-group ones, 59 kept their ionisation energies and adiabatic affinity within 0.05 eV (about 0.5% of an ionisation energy), and in 1 a value changed by over 0.2 eV or only one search found the ion. Of 57 with a transition metal, 54 kept their ionisation energies and adiabatic affinity within 0.05 eV (about 0.5% of an ionisation energy), and in none a value changed by over 0.2 eV or only one search found the ion.", "check_in_a_second_code": "Psi4 1.11 repeated ωB97M-V's single points for 56 small molecules drawn at random, from its own first guess and with no search for the electronic state. Of 99 adiabatic ionisation energies and affinities, 88 agree within 0.02 eV (about 0.2% of an ionisation energy, or 1% of an affinity), and 9 differ by over 0.1 eV. In 8 of those Psi4's total energies are the higher, as they would be if it stopped in a higher state. The median difference is 0.3 meV. ", "ionisation": {"vertical_ionisation_energy": {"eV": {"ωB97M-V": 9.61, "PBE0-D3(BJ)": 9.39, "r²SCAN-D4": 9.23, "B2GP-PLYP-D3(BJ)": 9.59, "CCSD(T)": 9.74}, "agreement": "They agree on its sign, and span 0.51 eV (5% of ωB97M-V's).", "of_which_eV": {"spin–orbit": -0.01}}, "adiabatic_ionisation_energy": {"eV": {"ωB97M-V": 8.5, "PBE0-D3(BJ)": 8.36, "r²SCAN-D4": 8.25, "B2GP-PLYP-D3(BJ)": 8.5, "CCSD(T)": 8.66}, "agreement": "They agree on its sign, and span 0.41 eV (5% of ωB97M-V's).", "of_which_eV": {"zero-point": -0.07, "spin–orbit": 0.0}}, "the_ion's_relaxation_from_the_neutral's_structure_in_ωB97M-V_eV": -1.05, "the_orbital_that_is_emptied_in_ωB97M-V": {"percent_on": {"C 2p": 64, "Ge 4p": 17, "H 1s": 15}, "rms_radius_Å": 2.0, "without_that_electron_it_is_a": "doublet"}}, "attachment": {"notes": ["At the neutral's structure, GeMe3Et⁻ isn't bound in these calculations, so no vertical affinity is given.", "No form of GeMe3Et⁻ was found that holds its electron and lies less than 1 eV above GeMe3Et, in ωB97X-D3(BJ) and without zero-point energy."]}, "breaking": {"a_threshold_is": "The least energy that an electron has to bring, for two parts at rest in their lowest forms. An ion can appear later than that, since no barrier or rate of breaking is calculated, and attachment happens only at the molecule's resonances, which aren't calculated either. A negative threshold means that the step gives out energy. To break a bond into neutrals or an ion pair, an electron usually has to excite the molecule first, which can take several eV more than the energy given. Only the breaks that are listed were calculated, and another, such as one within a ligand or the loss of H2 or HX, may need less.", "breaks": [{"parts": [{"species": "GeMe2Et", "name": "ethyldimethylgermanium", "spins": {"GeMe2Et": "doublet", "GeMe2Et⁺": "singlet", "GeMe2Et⁻": "singlet"}, "in_ωB97M-V_eV": {"adiabatic ionisation energy": 6.15, "adiabatic electron affinity": 1.26}}, {"species": "CH3", "name": "methyl radical", "spins": {"CH3": "doublet", "CH3⁺": "singlet", "CH3⁻": "singlet"}, "in_ωB97M-V_eV": {"adiabatic ionisation energy": 9.74, "adiabatic electron affinity": 0.05}}], "thresholds": [{"bond dissociation energy at 0 K": "GeMe3Et → GeMe2Et + CH3", "eV": {"ωB97M-V": 3.44, "PBE0-D3(BJ)": 3.34, "r²SCAN-D4": 3.16, "B2GP-PLYP-D3(BJ)": 3.39, "CCSD(T)": 3.48}, "agreement": "They agree on its sign, and span 0.32 eV (9% of ωB97M-V's).", "of_which_eV": {"zero-point": -0.21, "spin–orbit": 0.0}}, {"dissociative ionisation": "e⁻ + GeMe3Et → GeMe2Et⁺ + CH3 + 2 e⁻", "eV": {"ωB97M-V": 9.59, "PBE0-D3(BJ)": 9.52, "r²SCAN-D4": 9.44, "B2GP-PLYP-D3(BJ)": 9.56, "CCSD(T)": 9.72}, "agreement": "They agree on its sign, and span 0.28 eV (3% of ωB97M-V's).", "of_which_eV": {"zero-point": -0.21, "spin–orbit": 0.0}, "dissociation_energy_of_GeMe3Et⁺_into_these_in_ωB97M-V_eV": 1.09}, {"dissociative ionisation": "e⁻ + GeMe3Et → GeMe2Et + CH3⁺ + 2 e⁻", "eV": {"ωB97M-V": 13.18, "PBE0-D3(BJ)": 13.33, "r²SCAN-D4": 13.31, "B2GP-PLYP-D3(BJ)": 13.17, "CCSD(T)": 13.29}, "agreement": "They agree on its sign, and span 0.16 eV (1% of ωB97M-V's).", "of_which_eV": {"zero-point": -0.17, "spin–orbit": 0.0}, "dissociation_energy_of_GeMe3Et⁺_into_these_in_ωB97M-V_eV": 4.67}, {"dissociative attachment": "e⁻ + GeMe3Et → GeMe2Et⁻ + CH3", "eV": {"ωB97M-V": 2.18, "PBE0-D3(BJ)": 2.2, "r²SCAN-D4": 1.99, "B2GP-PLYP-D3(BJ)": 2.2, "CCSD(T)": 2.18}, "agreement": "They agree on its sign, and span 0.21 eV (10% of ωB97M-V's).", "of_which_eV": {"zero-point": -0.28, "spin–orbit": 0.0}}, {"dissociative attachment": "e⁻ + GeMe3Et → GeMe2Et + CH3⁻", "eV": {"ωB97M-V": 3.39, "PBE0-D3(BJ)": 3.41, "r²SCAN-D4": 3.29, "B2GP-PLYP-D3(BJ)": 3.44, "CCSD(T)": 3.43}, "agreement": "They agree on its sign, and span 0.15 eV (4% of ωB97M-V's).", "of_which_eV": {"zero-point": -0.24, "spin–orbit": 0.0}}, {"ion pair": "e⁻ + GeMe3Et → GeMe2Et⁺ + CH3⁻ + e⁻", "eV": {"ωB97M-V": 9.54, "PBE0-D3(BJ)": 9.59, "r²SCAN-D4": 9.57, "B2GP-PLYP-D3(BJ)": 9.61, "CCSD(T)": 9.67}, "agreement": "They agree on its sign, and span 0.13 eV (1% of ωB97M-V's).", "of_which_eV": {"zero-point": -0.24, "spin–orbit": 0.0}}]}, {"parts": [{"species": "GeMe3", "name": "trimethylgermanium", "spins": {"GeMe3": "doublet", "GeMe3⁺": "singlet", "GeMe3⁻": "singlet"}, "in_ωB97M-V_eV": {"adiabatic ionisation energy": 6.23, "adiabatic electron affinity": 1.22}}, {"species": "C2H5", "name": "ethyl radical", "spins": {"C2H5": "doublet", "C2H5⁺": "singlet", "C2H5⁻": "singlet"}, "in_ωB97M-V_eV": {"adiabatic ionisation energy": 7.99, "adiabatic electron affinity": -0.24}}], "thresholds": [{"bond dissociation energy at 0 K": "GeMe3Et → GeMe3 + C2H5", "eV": {"ωB97M-V": 3.27, "PBE0-D3(BJ)": 3.15, "r²SCAN-D4": 2.97, "B2GP-PLYP-D3(BJ)": 3.25, "CCSD(T)": 3.35}, "agreement": "They agree on its sign, and span 0.38 eV (12% of ωB97M-V's).", "of_which_eV": {"zero-point": -0.19, "spin–orbit": 0.0}}, {"dissociative ionisation": "e⁻ + GeMe3Et → GeMe3⁺ + C2H5 + 2 e⁻", "eV": {"ωB97M-V": 9.5, "PBE0-D3(BJ)": 9.42, "r²SCAN-D4": 9.34, "B2GP-PLYP-D3(BJ)": 9.51, "CCSD(T)": 9.67}, "agreement": "They agree on its sign, and span 0.33 eV (3% of ωB97M-V's).", "of_which_eV": {"zero-point": -0.19, "spin–orbit": 0.0}, "dissociation_energy_of_GeMe3Et⁺_into_these_in_ωB97M-V_eV": 1.0}, {"dissociative ionisation": "e⁻ + GeMe3Et → GeMe3 + C2H5⁺ + 2 e⁻", "eV": {"ωB97M-V": 11.26, "PBE0-D3(BJ)": 11.31, "r²SCAN-D4": 11.26, "B2GP-PLYP-D3(BJ)": 11.34, "CCSD(T)": 11.44}, "agreement": "They agree on its sign, and span 0.18 eV (2% of ωB97M-V's).", "of_which_eV": {"zero-point": -0.15, "spin–orbit": 0.0}, "dissociation_energy_of_GeMe3Et⁺_into_these_in_ωB97M-V_eV": 2.76}, {"dissociative attachment": "e⁻ + GeMe3Et → GeMe3⁻ + C2H5", "eV": {"ωB97M-V": 2.05, "PBE0-D3(BJ)": 2.05, "r²SCAN-D4": 1.84, "B2GP-PLYP-D3(BJ)": 2.09, "CCSD(T)": 2.09}, "agreement": "They agree on its sign, and span 0.25 eV (12% of ωB97M-V's).", "of_which_eV": {"zero-point": -0.26, "spin–orbit": 0.0}}, {"dissociative attachment": "e⁻ + GeMe3Et → GeMe3 + C2H5⁻", "eV": {"ωB97M-V": 3.51, "PBE0-D3(BJ)": 3.54, "r²SCAN-D4": 3.41, "B2GP-PLYP-D3(BJ)": 3.59, "CCSD(T)": 3.57}, "agreement": "They agree on its sign, and span 0.18 eV (5% of ωB97M-V's).", "of_which_eV": {"zero-point": -0.23, "spin–orbit": 0.0}}, {"ion pair": "e⁻ + GeMe3Et → GeMe3⁺ + C2H5⁻ + e⁻", "eV": {"ωB97M-V": 9.75, "PBE0-D3(BJ)": 9.8, "r²SCAN-D4": 9.78, "B2GP-PLYP-D3(BJ)": 9.85, "CCSD(T)": 9.9}, "agreement": "They agree on its sign, and span 0.15 eV (2% of ωB97M-V's).", "of_which_eV": {"zero-point": -0.23, "spin–orbit": 0.0}}]}], "notes": ["In ωB97M-V the lowest dissociative ionisation here is e⁻ + GeMe3Et → GeMe3⁺ + C2H5 + 2 e⁻, at 9.50 eV. It's the lowest in the other methods too.", "In ωB97M-V the lowest dissociative attachment here is e⁻ + GeMe3Et → GeMe3⁻ + C2H5, at 2.05 eV. It's the lowest in the other methods too."]}, "structures": [{"species": "GeMe3Et", "spin": "singlet", "in_ωB97X-D3(BJ)": {"parts": [{"part": "Ge", "count": 1, "Hirshfeld_charge_e": 0.4}, {"part": "Me", "count": 3, "distances_Å": {"Ge–C": 1.955}, "Hirshfeld_charge_e": -0.1}, {"part": "Et", "count": 1, "distances_Å": {"Ge–C": 1.959}, "Hirshfeld_charge_e": -0.09}], "angles_degrees": {"C–Ge–C": [109, 110]}, "zero_point_energy_eV": 4.788, "atoms_Å": "Ge 0.000 0.000 0.000; C 1.137 0.256 -1.570; H 0.583 0.040 -2.496; H 2.009 -0.414 -1.529; H 1.503 1.293 -1.622; C 1.038 0.341 1.620; H 1.422 1.373 1.627; H 0.417 0.200 2.518; H 1.896 -0.345 1.685; C -0.662 -1.840 0.024; H -1.324 -2.005 0.887; H 0.176 -2.551 0.092; H -1.227 -2.067 -0.893; C -2.387 1.051 -1.324; C -1.515 1.240 -0.079; H -1.806 1.203 -2.249; H -2.808 0.033 -1.369; H -3.233 1.757 -1.349; H -2.115 1.107 0.837; H -1.117 2.269 -0.039"}}, {"species": "GeMe3Et⁺", "spin": "doublet", "⟨S²⟩_in_ωB97M-V": 0.75, "starts_relaxed": {"by the learned potential": 24, "by DFT": 2}, "in_ωB97X-D3(BJ)": {"parts": [{"part": "Ge", "count": 1, "Hirshfeld_charge_e": 0.53, "Hirshfeld_spin": 0.18}, {"part": "Me", "count": 3, "distances_Å": {"Ge–C": 1.923}, "Hirshfeld_charge_e": 0.03, "Hirshfeld_spin": 0.04}, {"part": "Et", "count": 1, "distances_Å": {"Ge–C": 2.316}, "Hirshfeld_charge_e": 0.36, "Hirshfeld_spin": 0.71}], "angles_degrees": {"C–Ge–C": [98, 100, 117, 118]}, "zero_point_energy_eV": 4.721, "atoms_Å": "Ge 0.000 0.000 0.000; C 0.903 0.496 -1.623; H 0.321 0.218 -2.512; H 1.858 -0.056 -1.648; H 1.133 1.571 -1.644; C 0.774 0.589 1.658; H 1.099 1.637 1.600; H 0.076 0.458 2.497; H 1.663 -0.036 1.850; C -0.965 -1.663 0.017; H -1.692 -1.698 0.840; H -0.227 -2.467 0.182; H -1.469 -1.849 -0.940; C -2.566 1.229 -1.306; C -1.779 1.481 -0.076; H -1.998 1.418 -2.229; H -3.024 0.230 -1.329; H -3.405 1.958 -1.301; H -2.190 1.153 0.890; H -1.137 2.372 -0.033"}}], "run_times": ["ωB97X-D3(BJ) relaxations of a neutral species, with its vibrations, and its single points in four functionals and with spin–orbit coupling, and its ions at that structure, its Hartree–Fock orbitals and its dipole in small fields, in PySCF, 2 runs (16 to 20 atoms): 493 to 523 s each on 8 vCPUs (AMD EPYC).", "CCSD(T) in a quadruple-zeta basis, in PySCF, 3 runs (20 atoms): 905 to 3,293 s each on 32 vCPUs (AMD EPYC, Intel Xeon).", "search over the ions' shapes, conformers and spins, with the learned potential OrbMol-v2, 5 runs (4 to 20 atoms): 24 to 63 s each on 4 vCPUs (AMD EPYC, Intel Xeon).", "ωB97X-D3(BJ) relaxations of a cation, with its vibrations, and its single points in four functionals and with spin–orbit coupling, in PySCF, 2 runs (16 to 20 atoms): 295 to 644 s each on 8 vCPUs (AMD EPYC, Intel Xeon).", "ωB97X-D3(BJ) relaxations of an anion, in PySCF (20 atoms): 401 s on 8 vCPUs (AMD EPYC).", "CCSD(T) in a quadruple-zeta basis, in PySCF, 12 runs (13 to 16 atoms): 97 to 2,307 s each on 16 vCPUs (AMD EPYC, Intel Xeon).", "ωB97X-D3(BJ) relaxations of an anion, with its vibrations, and its single points in four functionals and with spin–orbit coupling, in PySCF (16 atoms): 452 s on 8 vCPUs (AMD EPYC).", "ωB97X-D3(BJ) relaxations of a neutral species, with its vibrations, and its single points in four functionals and with spin–orbit coupling, and its ions at that structure, its Hartree–Fock orbitals and its dipole in small fields, in PySCF, 3 runs (4 to 13 atoms): 35 to 501 s each on 4 vCPUs (AMD EPYC).", "CCSD(T) in a quadruple-zeta basis, in PySCF, 6 runs (4 to 7 atoms): 9 to 39 s each on 4 vCPUs (AMD EPYC).", "ωB97X-D3(BJ) relaxations of a cation, with its vibrations, and its single points in four functionals and with spin–orbit coupling, in PySCF, 3 runs (4 to 13 atoms): 17 to 263 s each on 4 vCPUs (AMD EPYC).", "ωB97X-D3(BJ) relaxations of an anion, with its vibrations, and its single points in four functionals and with spin–orbit coupling, in PySCF, 3 runs (4 to 13 atoms): 29 to 331 s each on 4 vCPUs (AMD EPYC, Intel Xeon)."]}